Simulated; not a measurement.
{"formula": "Cs3MnH5", "space_group": "I4/mcm", "property": "magnetocrystalline anisotropy and orbital moments", "method": {"name": "r²SCAN with spin–orbit coupling, in the projected form, by second variation", "program": "dft", "known_error": "On insulators with first-row d³ or high-spin d⁵ ions in our tests, it missed the measured anisotropy by up to 0.35 meV per magnetic atom. On eight of those in the DFT code, second variation missed by up to 0.13 meV, which was half of that crystal's measured value, and gave the wrong sign for one with a tiny anisotropy. r²SCAN has no unique form for spins that can tilt. On 60 random magnets with small cells, in the DFT code but with older PAW data and coarser k-meshes, the spin–orbit part in its multicollinear form, which we trust less, differed from the projected form's by a median of 21%, and had the other sign for 6. In the projected form, second variation came within 10% of self-consistent runs for 56 of the 58 of those that had both."}, "notes": ["In the calculated order, spins are opposed in all of the Mn–Mn pairs at 5.89 Å and in none at 6.28 Å. The real crystal's pattern can be another.", "The anisotropy is for 0 K, and includes the dipolar energy.", "The remaining notes are on the crystal's structure and ground state.", "r²SCAN can choose the wrong magnetic order, or give one to a crystal that really has none."], "caution": "Some of these results are doubtful; see the notes after them.", "values": {"anisotropy_constant_MJ_per_m3": 0.027, "anisotropy_energy_meV_per_magnetic_atom": 0.037, "easy_axis": "c", "direction_is_clear_of_the_known_error": false}, "structure": {"cell": {"a": 8.33, "c": 12.57}, "sites": [["Cs", "4a", 0, 0, 0.25], ["Cs", "8h", 0.1806, 0.6806, 0], ["Mn", "4b", 0, 0.5, 0.25], ["H", "4c", 0, 0, 0], ["H", "16l", 0.1202, 0.6202, 0.3346]], "relaxed_in": "r²SCAN", "starting_structure": "a calculated one from the Materials Project"}, "ground_state": {"method": "r²SCAN", "program": "dft", "energy_above_hull_meV_per_atom": 0, "magnetic_order": "antiferromagnetic"}, "notes_on_the_results": {"notes": ["Spin–orbit coupling is added to the collinear state by second variation. In r²SCAN the spin moments within atomic spheres are Mn ±3.45 μB. Without spin–orbit coupling, and on a rough k-mesh, the gap is about 2.5 eV.", "The easy axis comes out as c. Spins at right angles to it, along a, cost 0.0374 meV per magnetic atom more, so K = 0.0275 MJ/m³. K is less than semilocal functionals usually miss by in an insulator, so which direction is easier isn't settled.", "In meV per magnetic atom, the energy along a less that along c is made of +0.0130 from spin–orbit coupling in second variation and +0.0244 from the dipolar fields between the atoms (without a sample's shape). Half the change in each element's spin–orbit energy is Cs +0.0179, Mn −0.0055, H +0.0000. That splits what two elements cause together equally between them, and would add up to the first part if second order were exact.", "Orbital moments projected on orthogonalised (Löwdin) atomic orbitals are all under 0.002 μB.", "The dipolar part is summed over the spin density of the run without spin–orbit coupling. It leaves out each atom's field on itself, taking an atom to be all the points that lie nearest to it. With touching spheres as the atoms, it would be +0.0173 meV per magnetic atom, in place of +0.0244.", "In its projected form, r²SCAN sees the spin density only along the direction that is being tested, so a tilt of the spins away from that direction has no exchange field.", "The finest k-mesh has 144 points, with a smearing of 0.05 eV. The directions are compared by their free energies at that smearing. The PAW data and the cutoff, of 561 eV, are the defaults of the DFT code.", "The remaining notes are on the crystal's structure and ground state.", "Without a U, the gap in r²SCAN of a compound with moments on an open d shell can be several times too narrow."]}, "run_times": {"this_property": ["r²SCAN single point (36 atoms, 18 k-points, spin-polarised): 10 s on 8 vCPUs (Intel Xeon).", "NumPy and SciPy, dipolar sum over the spin density: 17 s on 8 vCPUs (Intel Xeon).", "r²SCAN single point with force-theorem magnetic anisotropy, continued from the converged state, 2 runs (36 atoms, 18 k-points, spin-polarised): 52 s and 2.1 min (144-point k-mesh for the non-self-consistent bands) on 8 vCPUs (Intel Xeon).", "Together these used 27 vCPU-minutes."]}}